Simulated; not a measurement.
{"formula": "Zn2GeSiN4", "space_group": "P2_1", "property": "spin–orbit splittings at the band edges", "method": {"name": "r²SCAN with spin–orbit coupling", "program": "dft", "known_error": "In our tests on 11 semiconductors with no atom heavier than tellurium, r²SCAN's split-off energies were typically 5% under the measured ones (in Carrier and Wei, arXiv:cond-mat/0403409), while its gaps are usually too narrow, and its spin splittings have had only one test against measurement (Sakano et al., arXiv:1205.3005)."}, "notes": ["The bands, and so the gap, were made self-consistent with spin–orbit coupling, with no atom moved.", "The remaining notes are on the crystal's structure and ground state.", "The gap in r²SCAN is typically 20 to 30% too narrow, by our tests."], "values": {"r²SCAN_gap_without_the_coupling_eV": 3.18, "r²SCAN_gap_with_the_coupling_eV": 3.17, "valence_top_at": "Γ", "conduction_bottom_at": "Γ", "valence_spin_splitting_meV": 0, "valence_spin_splitting_coefficient_α_eV_Å": "under 0.05", "conduction_spin_splitting_meV": 0, "conduction_spin_splitting_coefficient_α_eV_Å": "under 0.05"}, "structure": {"cell": {"a": 5.343, "b": 5.098, "c": 6.342, "beta": 90.25}, "sites": [["Zn", "2a", 0.0787, 0, 0.3721], ["Zn", "2a", 0.4106, 0.5009, 0.8788], ["Ge", "2a", 0.4245, 0.503, 0.3704], ["Si", "2a", 0.0742, -0.0011, 0.8786], ["N", "2a", 0.0573, 0.3423, 0.9035], ["N", "2a", 0.091, 0.4007, 0.3482], ["N", "2a", 0.3864, 0.8991, 0.8603], ["N", "2a", 0.4361, 0.8653, 0.3879]], "relaxed_in": "r²SCAN", "starting_structure": "a calculated one from the Materials Project"}, "ground_state": {"method": "r²SCAN", "program": "dft", "energy_above_hull_meV_per_atom": 6, "magnetic_order": "none"}, "notes_on_the_results": {"notes": ["Without the coupling, neither edge is a threefold level that lies clear of the other bands, so no split-off energy is given.", "Spins at the valence edge: the band's two branches lie within 1 meV of each other. Near Γ they have no splitting that is linear in k, or one with a coefficient under 0.05 eV Å.", "Spins at the conduction edge: the band's two branches lie within 1 meV of each other. Near Γ they have no splitting that is linear in k, or one with a coefficient under 0.05 eV Å."]}, "run_times": {"this_property": ["r²SCAN+SOC single point with band energies (16 atoms, 54 k-points, with a search for the band edges over many further k-points): 43 s on 16 vCPUs (AMD EPYC)."]}}